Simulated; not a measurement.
{"formula": "La3Y2Se6", "space_group": "R-3m", "property": "Bader charges", "method": {"name": "r²SCAN+rVV10, with Bader's analysis of the density", "program": "our DFT code", "known_error": "In our tests on over 100 crystals, our DFT code's and VASP's mean charges of an element differed by 0.01 e in the median, and by about 0.3 e at most, in perchlorates, where our DFT code's match a calculation with all the electrons."}, "notes": ["Sites are numbered by element in the order of the structure's list, and are given only where an element's atoms differ by 0.05 e or more.", "A Bader charge is not an oxidation state: in a salt it's usually smaller, and in an alloy it also counts how the atoms share the space.", "Our own script averages the atoms' charges, and gives any maximum of the density on a bond between two like atoms of a non-metal or metalloid to those atoms.", "Electrons between the atoms, as in an electride, count as an atom's unless the density has a maximum there."], "values": {"mean_charges_e": {"La": 1.53, "Y": 1.93, "Se": -1.41}, "charges_of_unlike_sites_e": {"Se1": -1.46, "Se2": -1.22, "Se3": -1.55}, "mean_basin_volumes_Å3": {"La": 23.3, "Y": 15.7, "Se": 34.9}}, "structure": {"cell": {"a": 4.2, "c": 61.075}, "sites": [["La", "3a", 0, 0, 0], ["La", "6c", 0, 0, 0.2749], ["Y", "6c", 0, 0, 0.4526], ["Se", "6c", 0, 0, 0.0895], ["Se", "6c", 0, 0, 0.1925], ["Se", "6c", 0, 0, 0.363]], "relaxed_in": "r²SCAN+rVV10", "starting_structure": "a calculated one from the Alexandria database"}, "ground_state": {"method": "r²SCAN+rVV10", "program": "our DFT code", "energy_above_hull_meV_per_atom": 74, "magnetic_order": "none"}, "run_times": {"this_property": ["Our DFT code, r²SCAN+rVV10 single point with Bader charges (11 atoms, 361 k-points): 19 s on 16 vCPUs (Intel Xeon)."]}}